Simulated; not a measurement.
{"formula": "AuAlS2", "space_group": "C2/c", "property": "electric field gradients and quadrupole couplings", "method": {"name": "r²SCAN", "program": "dft", "known_error": "These runs use's own PAW data, which differ from the ground state's."}, "notes": ["The gradients are for atoms at rest. Vzz is the tensor's principal value of largest size. A coupling is the size of eQVzz/h, for the isotope's tabulated quadrupole moment Q (Stone, IAEA, INDC(NDS)-0833, 2021).", "Spin–orbit coupling is left out, which can move the gradients at and beside Au. In our tests it moved some heavy elements' by next to nothing, and Bi's in Bi₂Se₃ by over half.", "The remaining notes are on the crystal's structure and ground state.", "The gap in r²SCAN is typically 20 to 30% too narrow, by our tests.", "With spin–orbit coupling a gap in r²SCAN is usually too narrow, so it needn't be nearer the real one than the gap without."], "structure": {"cell": {"a": 14.511, "b": 3.555, "c": 6.156, "beta": 107.24}, "sites": [["Au", "4a", 0, 0, 0], ["Al", "4c", 0.25, 0.25, 0], ["S", "8f", 0.1575, 0.2267, 0.6057]], "relaxed_in": "r²SCAN", "starting_structure": "a calculated one from the Alexandria database"}, "values": {"sites": {"Au": {"Vzz_1e21_V_per_m2": -40.2, "asymmetry": 0.2, "Vzz_axis": "towards a neighbouring S", "isotope": "197Au", "quadrupole_coupling_size_MHz": 532, "highest_NQR_line_MHz": 268}, "Al": {"Vzz_1e21_V_per_m2": 2.05, "asymmetry": 0.51, "isotope": "27Al", "quadrupole_coupling_size_MHz": 7.26, "highest_NQR_line_MHz": 2.08}, "S": {"Vzz_1e21_V_per_m2": 6.24, "asymmetry": 0.08, "isotope": "33S", "quadrupole_coupling_size_MHz": 10.5, "highest_NQR_line_MHz": 5.24}}}, "ground_state": {"method": "r²SCAN", "program": "dft", "energy_above_hull_meV_per_atom": 37, "magnetic_order": "none"}, "notes_on_the_results": {"notes": ["By Löwdin's projections in the DFT code, Au's d orbitals hold 9.71 electrons, and dxy + dx²−y² − (dxz + dyz)/2 − dz² is +0.23, with z along the axis of Vzz. These counts move charge from anions to cations, so they compare only between sites with like neighbours, and to about 0.03 electron. A positive imbalance makes Vzz more positive, but uneven p orbitals, which aren't counted, often outweigh it.", "The gradient at Au is less sure than the known error says. Those of linear gold(I) were 11 to 38% too small, and those of square-planar gold(III) up to 1.9 mm/s off, most of all where the measured one is near zero.", "The remaining notes are on the crystal's structure and ground state.", "The crystal lies 37 meV per atom above another structure of this formula, one from OQMD in space group R-3m."]}, "run_times": {"this_property": ["r²SCAN single point with electric field gradients (8 atoms, 288 k-points): 14 s on 4 vCPUs (Intel Xeon).", "r²SCAN single point (8 atoms, 288 k-points): 23 s on 4 vCPUs (Intel Xeon).", "Together these used 2.5 vCPU-minutes."]}}